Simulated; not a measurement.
{"formula": "MgZn5Ga6", "space_group": "P2/m", "property": "relaxed structure and formation energy", "method": {"name": "r²SCAN", "program": "dft", "known_error": "On alloys and other crystals with few anions or none in our tests, it missed measured formation enthalpies by 0.05 eV per atom and volumes by 1.5% on average. Its competing phases and elements may have used any of our builds. Put on one zero, their energies agreed within 0.13 meV per atom in nine of ten, but about one magnetic run in fifty ended in another state."}, "notes": ["A learned potential took the relaxation's first steps, and DFT finished it. No distortion of lower symmetry was looked for, except any that an order of spins or orbitals brings, so the crystal may be unstable against one.", "The hull is built from a list of measured and predicted phases of these elements, in the same method. Most of those were relaxed by a learned potential and then loosely by DFT, which in a few left the potential's cell as it was.", "The states at the Fermi level are averaged over about 0.1 eV.", "A label such as Zn1 counts that element's sites, in the structure's order.", "The formation energy is relative to hcp Mg, hcp Zn and α-Ga.", "Our list of phases has no other structure of this formula, so none was compared."], "structure": {"cell": {"a": 4.842, "b": 5.751, "c": 7.001, "beta": 89.67}, "sites": [["Mg", "1a", 0, 0, 0], ["Zn", "1b", 0, 0.5, 0], ["Zn", "2m", 0.3407, 0, 0.6615], ["Zn", "2n", 0.3327, 0.5, 0.6659], ["Ga", "2j", 0.5, 0.2563, 0], ["Ga", "4o", 0.1658, 0.2534, 0.3365]], "relaxed_in": "r²SCAN", "before_relaxation": {"source": "a calculated one from the Alexandria database", "space_group": "P2/m", "cell": {"a": 5.087, "b": 6.021, "c": 6.76, "beta": 92.08}, "sites": [["Mg", "1a", 0, 0, 0], ["Zn", "1b", 0, 0.5, 0], ["Zn", "2m", 0.3404, 0, 0.6636], ["Zn", "2n", 0.3307, 0.5, 0.6695], ["Ga", "2j", 0.5, 0.2543, 0], ["Ga", "4o", 0.1701, 0.256, 0.3387]]}}, "values": {"formation_energy_eV_per_atom": 0.064, "energy_above_hull_meV_per_atom": 109, "cohesive_energy_eV_per_atom": 2.11, "band_gap_eV": 0.0, "states_at_fermi_level_per_eV_per_atom": 0.32, "unenhanced_sommerfeld_coefficient_mJ_per_K2_per_mol_of_atoms": 0.76, "density_g_per_cm3": 6.56, "volume_Å3_per_atom": 16.24, "magnetic_order": "none", "dimensions_of_bonding": 3, "is_polar": false, "nearest_neighbours_Å": {"Zn–Zn": 2.73, "Ga–Ga": 2.79, "Zn–Ga": 2.8, "Mg–Ga": 2.83}, "neighbours": {"Mg": "8 Ga (4 at 2.83 and 4 at 2.89 Å) and 4 Zn at 2.88 Å [cuboctahedron]", "Zn1": "8 Ga (4 at 2.80 and 4 at 2.87 Å), 2 Zn at 2.83 Å and 2 Mg at 2.88 Å [cuboctahedron]", "Zn2": "3 Zn (1 at 2.73 and 2 at 2.88 Å), 8 Ga at 2.80 to 2.90 Å and 1 Mg at 2.88 Å [cuboctahedron]", "Zn3": "8 Ga at 2.80 to 2.85 Å and 4 Zn (1 at 2.82, 1 at 2.83 and 2 at 2.88 Å) [cuboctahedron]", "Ga1": "6 Zn (2 at 2.80, 2 at 2.85 and 2 at 2.90 Å), 4 Ga (1 at 2.80, 2 at 2.85 and 1 at 2.95 Å) and 2 Mg at 2.83 Å [cuboctahedron]", "Ga2": "4 Ga at 2.79 to 2.91 Å, 7 Zn at 2.80 to 2.87 Å and 1 Mg at 2.89 Å [cuboctahedron]"}, "lowest_mixture_of_other_formulas": [{"formula": "Mg2Zn11", "space_group": "Pm-3", "share_of_atoms": 0.492, "formation_energy_eV_per_atom": -0.084, "structure_is_from": "the Materials Project"}, {"formula": "Ga", "share_of_atoms": 0.481}, {"formula": "Mg2Ga5", "space_group": "I4/mmm", "share_of_atoms": 0.026, "formation_energy_eV_per_atom": -0.137, "structure_is_from": "the Materials Project"}], "energy_above_that_mixture_meV_per_atom": 109}, "notes_on_the_results": {"notes": ["No lower state came from starting with parallel spins."]}, "run_times": {"relaxation_and_ground_state": ["The learned potential PET-MAD, first guess at the structure, which DFT may not use (12 atoms): 14 s on 4 vCPUs (Intel Xeon).", "r²SCAN single point, 2 runs (12 atoms): 15 s (48 k-points, spin-polarised) and 16 s (180 k-points, light settings) on 4 vCPUs (AMD EPYC).", "r²SCAN single point, 3 runs (12 atoms): from 10 s (180 k-points, spin-polarised, light settings) to 11 s (420 k-points) on 16 vCPUs (AMD EPYC), summing to 32 s.", "r²SCAN relaxation (12 atoms, 200 k-points, 8 steps): 16 s on 16 vCPUs (AMD EPYC).", "r²SCAN single point with band energies (12 atoms, 240 k-points, bands at 338 k-points): 17 s on 16 vCPUs (AMD EPYC).", "Together these used 20 vCPU-minutes."]}}